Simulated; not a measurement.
{"formula": "CaLaAu4Zn2", "space_group": "P4/mmm", "property": "Bader charges", "method": {"name": "r²SCAN, with Bader's analysis of the density", "program": "our DFT code", "known_error": "In our tests on over 100 crystals, our DFT code's and VASP's mean charges of an element differed by 0.01 e in the median, and by about 0.3 e at most, in perchlorates, where our DFT code's match a calculation with all the electrons."}, "notes": ["Sites are numbered by element in the order of the structure's list, and are given only where an element's atoms differ by 0.05 e or more.", "A Bader charge is not an oxidation state: in a salt it's usually smaller, and in an alloy it also counts how the atoms share the space.", "Our own script averages the atoms' charges, and gives any maximum of the density on a bond between two like atoms of a non-metal or metalloid to those atoms.", "Electrons between the atoms, as in an electride, count as an atom's unless the density has a maximum there.", "The values leave out spin–orbit coupling."], "structure": {"cell": {"a": 4.936, "c": 6.861}, "sites": [["Ca", "1a", 0, 0, 0], ["La", "1d", 0.5, 0.5, 0.5], ["Au", "4i", 0, 0.5, 0.231], ["Zn", "1b", 0, 0, 0.5], ["Zn", "1c", 0.5, 0.5, 0]], "relaxed_in": "r²SCAN", "starting_structure": "a calculated one from the Open Quantum Materials Database"}, "values": {"mean_charges_e": {"Ca": 1.4, "La": 1.64, "Au": -0.9, "Zn": 0.27}, "charges_of_unlike_sites_e": {"Zn1": 0.21, "Zn2": 0.34}, "mean_basin_volumes_Å3": {"Ca": 12.1, "La": 19.9, "Au": 25.6, "Zn": 16.4}}, "ground_state": {"method": "r²SCAN", "program": "our DFT code", "energy_above_hull_meV_per_atom": 141, "magnetic_order": "none"}, "run_times": {"this_property": ["Our DFT code, r²SCAN single point with Bader charges (8 atoms, 490 k-points): 27 s on 4 vCPUs (Intel Xeon)."]}}